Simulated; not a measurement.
{"step": "CH3CH2CH2CH3* → CH3CH2CH2CH2* + H*", "face": "RuAl(100)", "about": "Part of a network of reactions for the thermal atomic layer deposition of RuAl on itself. The slab was cut from the crystal at rev-vdW-DF2's lattice (a = 2.993 Å), and is 8.8 Å thick, with its lowest 57% of atoms held and Al outermost. In rev-vdW-DF2 it had the lowest surface energy of 8 endings of 5 low-index faces that aren't polar, each in its smallest cell, at chemical potentials midway between those of the film's equilibria with its two neighbouring solids. In rev-vdW-DF2's tests of this slab with Cl, CO and an adatom, a finer k-mesh than the energies' moved an energy of adsorption by up to 0.02 eV (0.9%), a wider cell (where the site was the same) by 0.02 eV (0.9%), and more held layers by 0.02 eV (1.2%), where the percentages are of those energies' mean size.", "method": "Plane-wave PAW DFT in our DFT code. rev-vdW-DF2 made the structures and vibrations, from starts that learned potentials proposed, and r²SCAN+rVV10, optB88-vdW and RPBE are single points on those structures. optB88-vdW is close kin to rev-vdW-DF2, so their agreement shows little, and RPBE has no dispersion, so it binds large fragments too weakly. A star marks what is adsorbed. Each fragment is alone in its cell on a clean face, where a film that grows is crowded and rough. Energies are electronic, with no zero-point energy unless they say so. The slab is Al48Ru36, with its lowest 48 atoms held, in a cell of 1.07 nm² by 27.5 Å, with a dipole correction. Its k-mesh is 2×2 shifted for structures and 3×3 for energies, which are extrapolated from a Gaussian smearing of 0.2 eV. Each energy had a search for lower electronic states. rev-vdW-DF2's also tested for a magnet, and the other methods have spin only where it found one. Wavenumbers are with the slab held still, so by the reduced mass the stretch of a bond to one of its atoms is too low, by up to about half where that atom is much the lighter. Reactants and products are each at their lowest found, and apart, from runs that aren't among those timed here. Free molecules and solids were relaxed in rev-vdW-DF2 too, in cells and meshes of their own, and each method has one cutoff for them and the slab. Atoms count as bonded within 1.22 times the sum of their covalent radii plus 0.1 Å, and hollows of different stacking aren't told apart.", "search": "The learned potential PET-MAD began 18 scans and 40 guesses with the bonds half made, and refined the lowest, which it also tried at 24 other places. Another learned potential climbed from 32 copies of the lowest tops. DFT tried 4 of the lowest paths, and a lower one may exist. Moves between sites and conformers are taken to be faster than the step. One calculator jumped between all these structures, which is the likely cause of any warning on its trajectory's energy.", "known_errors": ["Against 15 barriers of small molecules on Ru, Rh, Ir and NiAl, derived from measurements (three are those of functionals that match molecular beams, one of them RPBE), the mean absolute error was 0.41 eV (46% of the mean size) in rev-vdW-DF2, 0.50 (55%) in r²SCAN+rVV10, 0.35 (39%) in optB88-vdW and 0.16 (18%) in RPBE. On average rev-vdW-DF2 put the 7 from the gas 0.56 eV (77%) too low, the 5 splittings on the surface 0.29 eV (31%) too low and the 3 recombinations 0.28 eV (22%) too high. In rev-vdW-DF2, 29 differences between them of over 0.2 eV (0.87 on average) were 58% off, and 86% had the right sign. So rev-vdW-DF2 missed our pass mark (0.2 eV and 25%, with differences under 50% off and 85% right in sign). RPBE met it. Trends between faces are barely tested. No measured case had a halogen, a precursor or a large ligand, or was on Mo or a silicide.", "A random 162 steps were searched again on PET-MAD alone, about three times as hard and from another seed. In rev-vdW-DF2 its top was over 0.1 eV lower (about 14% of a typical barrier) in 24, and that much higher in 11. Only 10 of the lower ones were converged saddles that lead to the products, and those were at most 0.5 eV lower.", "As a test of the program alone, VASP made r²SCAN+rVV10 single points on the same structures for 1099 steps of smaller fragments without spin. Its barriers differed from our DFT code's by a mean 0.004 eV (0.6% of their mean size), and by at most 0.03."], "outcome": "The top is a saddle that was converged on DFT's forces, with a negative curvature along its mode. DFT relaxations from its two sides gave the structures before and after it. Those could stop at 0.05 eV/Å, so either may be a shelf and no true minimum.", "top_above_the_reactants_eV": {"rev-vdW-DF2": 1.45, "r²SCAN+rVV10": 1.5, "optB88-vdW": 1.54, "RPBE": 1.74, "range": "0.29 eV, 19% of their mean size (0.09 eV without RPBE)"}, "top_above_the_free_molecule_eV": {"rev-vdW-DF2": 1.08, "r²SCAN+rVV10": 1.11, "optB88-vdW": 1.08, "RPBE": 1.89, "range": "0.81 eV, 63% of their mean size (0.03 eV without RPBE)", "signs": "agree"}, "reaction_energy_eV": {"rev-vdW-DF2": 0.1, "r²SCAN+rVV10": 0.33, "optB88-vdW": 0.01, "RPBE": 0.25, "range": "0.32 eV, 186% of their mean size (0.32 eV without RPBE)", "signs": "too near zero to tell"}, "rates": {"about": "By transition-state theory, at kT/h over the highest in free energy of the top and the two sides, with no tunnelling, diffusion or count of equivalent paths. Where two fragments meet, a constant is per site, and is to be multiplied by both coverages. The adsorbate's atoms vibrate harmonically on a rigid slab, with imaginary modes and those under 50 cm⁻¹ raised to that, which understates the entropy of what is loosely bound.", "°C": [200, 300, 400], "forward": {"rev-vdW-DF2_zero_point_change_to_the_top_eV": -0.18, "rev-vdW-DF2_prefactor_over_the_top_at_300_°C_per_s": "3.9e+11", "log10_rate_constant_per_s": {"rev-vdW-DF2": [-2.1, 0.3, 2.0], "r²SCAN+rVV10": [-2.5, 0.0, 1.7], "optB88-vdW": [-3.0, -0.4, 1.4], "RPBE": [-5.1, -2.2, -0.1], "range": [3.0, 2.5, 2.1], "range_without_RPBE": [0.9, 0.7, 0.6]}}, "backward": {"rev-vdW-DF2_zero_point_change_to_the_top_eV": -0.02, "rev-vdW-DF2_prefactor_over_the_top_at_300_°C_per_s": "5.6e+12", "log10_rate_constant_per_s": {"rev-vdW-DF2": [-1.5, 1.0, 2.7], "r²SCAN+rVV10": [0.5, 2.7, 4.2], "optB88-vdW": [-3.4, -0.5, 1.5], "RPBE": [-3.0, -0.2, 1.7], "range": [3.9, 3.2, 2.7], "range_without_RPBE": [3.9, 3.2, 2.7]}}, "from_the_gas": {"about": "Of an ideal gas that is trapped at every collision, and then either leaves or takes this step, on 15 sites a nm².", "collisions_per_site_and_s_at_10_Pa": [11000.0, 9600.0, 8900.0], "log10_chance_per_collision": {"rev-vdW-DF2": [-14.0, -12.1, -10.8], "r²SCAN+rVV10": [-14.3, -12.4, -11.0], "optB88-vdW": [-14.0, -12.2, -10.8], "RPBE": [-22.7, -19.3, -16.9], "range": [8.7, 7.2, 6.1], "range_without_RPBE": [0.3, 0.3, 0.2]}}}, "in_rev-vdW-DF2": {"apart": {"CH3CH2CH2CH3*": "no bond to the slab", "CH3CH2CH2CH2*": "C to 1 Al", "H*": "H to 1 Al"}, "along_the_path": {"before": {"eV_against_the_top_on_the_structures_mesh": -1.43, "parting_C11–H14_Å": 1.1, "bonded": "no bond to the slab"}, "top": {"eV_against_the_top_on_the_structures_mesh": 0.0, "parting_C11–H14_Å": 1.53, "bonded": "C to 1 Al; H to 1 Al"}, "after": {"eV_against_the_top_on_the_structures_mesh": -1.24, "parting_C11–H14_Å": 2.68, "bonded": "C to 1 Al; H to 1 Ru"}}, "at_the_top": {"bonds_to_the_slab_Å": {"C11–Al(s)": [2.27], "H14–Al(s)": [1.76]}, "own_bonds_Å": {"C1–C5": 1.53, "C5–C8": 1.53, "C8–C11": 1.52}, "bader_charge_e": -0.68, "bader_charges_e": {"C1": 0.02, "C5": 0.06, "C8": 0.04, "C11": -0.4}, "work_function_eV": {"clean": 3.36, "with_it": 3.15}, "largest_move_of_a_slab_atom_Å": 0.15, "wavenumbers_cm-1": "1339i 31 58 87 116 129 209 246 272 333 443 610 686 786 846 865 973 1012 1039 1055 1093 1160 1204 1256 1270 1327 1361 1368 1399 1422 1441 1448 1489 2561 2881 2885 2917 2927 2943 2960 2977 3003", "structure_Å": "C1 0.00 0.00 3.75; H2 -0.42 -0.56 2.90; H3 -0.73 -0.06 4.58; H4 0.92 -0.51 4.07; C5 0.27 1.45 3.36; H6 0.72 2.00 4.21; H7 1.02 1.48 2.55; C8 -0.98 2.19 2.90; H9 -1.71 2.26 3.73; H10 -1.51 1.53 2.15; C11 -0.72 3.55 2.27; H12 0.30 3.91 2.51; H13 -1.41 4.34 2.62; H14 -1.51 3.41 0.97; Al(s) 0.01 3.68 0.13"}}, "notes": ["In RPBE the reactant lies above the free molecule at this structure, so that method's rates here mean little.", "No barrier was sought between the gas and its adsorbed state."], "run_times": ["a search for a fragment's poses with the learned potential PET-MAD (98 atoms): 582 s on 16 vCPUs (AMD EPYC).", "a search for a step's saddles with the learned potential PET-MAD (98 atoms): 2,454 s on 16 vCPUs (AMD EPYC).", "rev-vdW-DF2 search for a saddle and its ends in our DFT code, with the learned potential PET-MAD choosing the steps, 2 runs (98 atoms): 514 to 975 s each on 16 vCPUs (AMD EPYC).", "rev-vdW-DF2 relaxation of a slab in our DFT code (84 atoms): 28 s on 16 vCPUs (AMD EPYC).", "rev-vdW-DF2 single point on a slab in our DFT code, with a search for lower electronic states, 3 runs (84 to 98 atoms): 16 to 262 s each on 16 vCPUs (AMD EPYC).", "r²SCAN+rVV10 single point on a slab in our DFT code, with a search for lower electronic states, 2 runs (84 to 98 atoms): 105 to 192 s each on 16 vCPUs (AMD EPYC).", "optB88-vdW single point on a slab in our DFT code, with a search for lower electronic states, 2 runs (84 to 98 atoms): 30 to 60 s each on 16 vCPUs (AMD EPYC).", "RPBE single point on a slab in our DFT code, with a search for lower electronic states, 2 runs (84 to 98 atoms): 25 to 45 s each on 16 vCPUs (AMD EPYC).", "searches for saddles and their ends with a learned potential, and not DFT (98 atoms): 23 s on one shared H100.", "rev-vdW-DF2 force constants of an adsorbate by finite differences in our DFT code, 3 runs (98 atoms): 281 to 568 s each on 16 vCPUs (AMD EPYC)."]}